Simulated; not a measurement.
{"formula": "ZrBr", "space_group": "R-3m", "property": "band gap", "method": {"name": "HSE06, without phonons or spin–orbit coupling", "program": "dft", "known_error": "In our tests HSE06 closed several narrow gaps, of up to 0.3 eV, and an optical one of 0.75 eV. A zero can also be false where the real crystal has a lower symmetry."}, "notes": ["The calculation keeps the crystal's symmetry, so it could miss a gap that needs orbitals or charges to order, or atoms to pair."], "caution": "The crystal's structure or ground state is in some doubt; see the notes after the results.", "values": {"band_gap_eV": 0.0}, "structure": {"cell": {"a": 3.516, "c": 28.12}, "sites": [["Zr", "6c", 0, 0, 0.2082], ["Br", "6c", 0, 0, 0.3915]], "relaxed_in": "r²SCAN+rVV10", "starting_structure": "a calculated one from the Materials Project"}, "ground_state": {"method": "r²SCAN+rVV10", "program": "dft", "energy_above_hull_meV_per_atom": 0, "band_gap_eV": 0.0, "magnetic_order": "none"}, "notes_on_the_results": {"notes": ["The bands touch, cross or nearly do, so any gap is under 0.05 eV.", "The band edges aren't followed once the gap has closed, so how far the bands overlap or have crossed is unknown.", "The remaining notes are on the crystal's structure and ground state.", "The crystal's relaxation began in space group C2/m with 4 atoms in the primitive cell, and ended within 0.03 Å of the higher symmetry of space group R-3m.", "The ground state's bands, in r²SCAN+rVV10, touch or overlap only slightly, and that functional can close a real gap."]}, "run_times": {"this_property": ["HSE06 single point with band energies (4 atoms, 192 k-points, bands at 3 k-points): 48 s on 16 vCPUs (AMD EPYC)."]}}